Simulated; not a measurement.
{"formula": "BaCu4TiO(PO4)4", "space_group": "P42_12", "property": "electric field gradients and quadrupole couplings", "method": {"name": "r²SCAN+U (U = 3 eV on Cu and 1.4 eV on Ti)", "program": "dft", "known_error": "In our tests on 74 crystals, none a known magnet or with a U, 83 quadrupole couplings lay typically 10% from the measured ones, but small ones can be far off, and in four salts with nearly degenerate d orbitals Fe's Mössbauer splittings were mostly 1.6 to 3 times too large."}, "notes": ["The gradients are for atoms at rest. Vzz is the tensor's principal value of largest size. A coupling is the size of eQVzz/h, for the isotope's tabulated quadrupole moment Q (Stone, IAEA, INDC(NDS)-0833, 2021). A site's number counts its element's sites in the structure's order.", "The gradients are those of the magnetic state, whose order, uneven filling of the orbitals or slight distortion can give a site a gradient or an asymmetry that the structure's symmetry forbids. Where it makes a site's atoms differ, the largest is given. An NQR line leaves out the hyperfine field of that order, which would split it.", "The remaining notes are on the crystal's structure and ground state.", "In our tests on ten oxides and oxychlorides of divalent Cu, the gap in r²SCAN with a U missed measured ones by 0.4 eV on average, and was from 1.0 too narrow to 0.4 too wide.", "r²SCAN+U can choose the wrong magnetic order, or give one to a crystal that really has none."], "caution": "Some of these results are doubtful; see the notes after them.", "structure": {"cell": {"a": 9.608, "c": 7.143}, "sites": [["Ba", "2a", 0, 0, 0], ["Cu", "8g", 0.0136, 0.2698, 0.4012], ["Ti", "2c", 0, 0.5, 0.9809], ["P", "8g", 0.1906, 0.7203, 0.7392], ["O", "2c", 0, 0.5, 0.22], ["O", "8g", 0.1078, 0.665, 0.9066], ["O", "8g", 0.1228, 0.8381, 0.2693], ["O", "8g", 0.1345, 0.6515, 0.5553], ["O", "8g", 0.1549, 0.1825, 0.2446]], "relaxed_in": "r²SCAN+U (U = 3 eV on Cu and 1.4 eV on Ti)", "starting_structure": "a measured one from the Crystallography Open Database"}, "values": {"sites": {"Ba": {"Vzz_1e21_V_per_m2": -8.11, "asymmetry": 0.65, "isotope": "137Ba", "quadrupole_coupling_size_MHz": 46.3, "highest_NQR_line_MHz": 24.7}, "Cu": {"Vzz_1e21_V_per_m2": -13.0, "asymmetry": 0.03, "Vzz_axis": "at 84° to its shortest bond (to O)", "isotope": "63Cu", "quadrupole_coupling_size_MHz": 68.9, "highest_NQR_line_MHz": 34.5}, "Ti": {"Vzz_1e21_V_per_m2": 0.075, "asymmetry": 0.0, "isotope": "49Ti", "quadrupole_coupling_size_MHz": 0.447, "highest_NQR_line_MHz": 0.096}, "P": {"Vzz_1e21_V_per_m2": 1.92, "asymmetry": 0.38}, "O1": {"Vzz_1e21_V_per_m2": 0.028, "asymmetry": 0.0, "isotope": "17O", "quadrupole_coupling_size_MHz": 0.017, "highest_NQR_line_MHz": 0.005}, "O2": {"Vzz_1e21_V_per_m2": 9.39, "asymmetry": 0.22, "isotope": "17O", "quadrupole_coupling_size_MHz": 5.81, "highest_NQR_line_MHz": 1.73}, "O3": {"Vzz_1e21_V_per_m2": 9.31, "asymmetry": 0.45, "isotope": "17O", "quadrupole_coupling_size_MHz": 5.76, "highest_NQR_line_MHz": 1.67}, "O4": {"Vzz_1e21_V_per_m2": -10.1, "asymmetry": 0.85, "isotope": "17O", "quadrupole_coupling_size_MHz": 6.25, "highest_NQR_line_MHz": 1.69}, "O5": {"Vzz_1e21_V_per_m2": 8.97, "asymmetry": 0.58, "isotope": "17O", "quadrupole_coupling_size_MHz": 5.55, "highest_NQR_line_MHz": 1.58}}}, "ground_state": {"method": "r²SCAN+U", "program": "dft", "energy_above_hull_meV_per_atom": 0, "magnetic_order": "antiferromagnetic"}, "notes_on_the_results": {"notes": ["Among the atoms of Cu, Vzz lies along 8 different directions.", "By Löwdin's projections, Cu's d orbitals hold 9.24 electrons, and dxy + dx²−y² − (dxz + dyz)/2 − dz² is −0.67, with z along the axis of Vzz. These counts move charge from anions to cations, so they compare only between sites with like neighbours, and to about 0.03 electron. A positive imbalance makes Vzz more positive, but uneven p orbitals, which aren't counted, often outweigh it.", "Where the asymmetry is near 1, Vzz's sign and axis say little.", "The remaining notes are on the crystal's structure and ground state.", "In rougher runs, whose k-points may differ, another magnetic order has nearly the lowest one's energy, and a gap in r²SCAN+U that is about 0.4 eV narrower.", "The electrons with a U may settle in several states, and this is the lowest that a search found in this cell."]}, "run_times": {"this_property": ["r²SCAN+U single point with electric field gradients (54 atoms, 72 k-points, spin-polarised): 2.6 min on 16 vCPUs (AMD EPYC).", "r²SCAN+U single point (54 atoms, 72 k-points, spin-polarised): 4.0 min on 16 vCPUs (AMD EPYC).", "Together these used 1.8 vCPU-hours."]}}